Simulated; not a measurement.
{"formula": "SrCa7Mn7TiO21", "space_group": "P1", "property": "plasma frequency and Fermi velocity", "method": {"name": "r²SCAN+U (U = 1.7 eV on Mn and 1.4 eV on Ti)", "program": "The DFT code and BoltzTraP2 26.3.1", "known_error": "In our tests on 28 metals, its plasma frequencies missed the measured ones by 13% in the median and were mostly too high, most of all in the magnets Fe and FeSn, at 1.7 and 2.6 times the measured."}, "notes": ["BoltzTraP2 interpolated the bands from 220 irreducible k-points. The sums over the Fermi surface are at 300 K, without spin–orbit coupling. The plasma frequency is Drude's, unscreened. All electrons are taken to have one mean free path λ, which isn't calculated. Correlations that make electrons heavier are left out.", "These figures depend on the U, and this method can leave a real Mott insulator metallic.", "These are the figures of the magnetic order that is given, and can change much with that order.", "The remaining notes are on the crystal's structure and ground state.", "r²SCAN+U can choose the wrong magnetic order, or give one to a crystal that really has none."], "caution": "The crystal's structure or ground state is in some doubt; see the notes after the results.", "structure": {"cell": {"a": 7.605, "b": 7.645, "c": 7.656, "alpha": 90.49, "beta": 90.05, "gamma": 90.22}, "sites": [["Sr", "1a", -0.0032, -0.0049, 0.0039], ["Ca", "1a", 0.001, 0.5183, 0.0517], ["Ca", "1a", 0.5085, 0.5534, 0.5128], ["Ca", "1a", 0.5172, 0.5263, 0.0478], ["Ca", "1a", 0.5157, 0.0075, 0.4844], ["Ca", "1a", 0.5069, 0, 0.9949], ["Ca", "1a", 0.9731, 0.5156, 0.5012], ["Ca", "1a", 0.9965, 0.9735, 0.5066], ["Mn", "1a", 0.2517, 0.7377, 0.7557], ["Mn", "1a", 0.2584, 0.2687, 0.2554], ["Mn", "1a", 0.258, 0.7729, 0.2652], ["Mn", "1a", 0.752, 0.7541, 0.2628], ["Mn", "1a", 0.7537, 0.2384, 0.7508], ["Mn", "1a", 0.7549, 0.2597, 0.2609], ["Mn", "1a", 0.7515, 0.7475, 0.7631], ["Ti", "1a", 0.2516, 0.2815, 0.7663], ["O", "1a", 0.0083, 0.3036, 0.2731], ["O", "1a", 0.0021, 0.7571, 0.7277], ["O", "1a", 0.0531, 0.1606, 0.7286], ["O", "1a", 0.2103, 0.0236, 0.2603], ["O", "1a", 0.2259, 0.7565, 0.0079], ["O", "1a", 0.2406, 0.4845, 0.652], ["O", "1a", 0.2526, 0.3288, 0.9953], ["O", "1a", 0.2878, 0.8094, 0.5162], ["O", "1a", 0.3021, 0.5219, 0.2822], ["O", "1a", 0.4554, 0.1699, 0.7284], ["O", "1a", 0.5006, 0.7246, 0.7964], ["O", "1a", 0.508, 0.209, 0.2479], ["O", "1a", 0.5088, 0.8108, 0.2283], ["O", "1a", 0.713, 0.508, 0.2937], ["O", "1a", 0.7264, 0.7909, 0.5103], ["O", "1a", 0.7404, 0.9899, 0.8039], ["O", "1a", 0.7646, 0.2749, 0.0049], ["O", "1a", 0.7536, 0.4887, 0.7137], ["O", "1a", 0.764, 0.1904, 0.499], ["O", "1a", 0.7811, 0.725, 0.0147], ["O", "1a", 1.004, 0.7388, 0.2902]], "relaxed_in": "r²SCAN+U (U = 1.7 eV on Mn and 1.4 eV on Ti)", "starting_structure": "a calculated one from the Materials Project"}, "values": {"plasma_frequency_eV": 1.4, "rms_fermi_velocity_1e5_m_per_s": 3.28, "resistivity_times_mean_free_path_1e-16_ohm_m2": 88.2, "lowest_plasma_frequency_eV": 1.28, "highest_plasma_frequency_eV": 1.59, "resistivity_times_mean_free_path_along_best_axis_1e-16_ohm_m2": 73.3, "resistivity_times_mean_free_path_along_worst_axis_1e-16_ohm_m2": 108, "spin_polarisation_of_current_percent": 100}, "ground_state": {"method": "r²SCAN+U", "program": "dft", "energy_above_hull_meV_per_atom": 97, "magnetic_order": "ferrimagnetic", "kind_of_order_is_decided_in_this_method": false}, "notes_on_the_results": {"notes": ["The plasma frequency is 1.59 eV along c, 1.31 at 3° from a and 1.28 at 3° from the normal to the ac plane, with a root mean square of 1.40.", "The resistivity times λ is 73.3 × 10⁻¹⁶ Ω m² at 2° from c, 89.9 at 2° from the normal to the ac plane and 108 along a, with a harmonic mean of 88.2.", "The mean plasma frequency is 1.40 eV for the majority spin and 0.00 eV for the minority spin, which add in squares. In these sums the two spins have 0.08 and 0.00 states per eV and atom. With one relaxation time, the current's spin polarisation is 100%, in favour of the majority spin.", "The remaining notes are on the crystal's structure and ground state.", "The magnetic order is undecided, since the lowest states are too close to rank with confidence.", "Against the structure on which the magnetic orders were first compared, the lowest one's relaxation shifts atoms by up to 0.15 Å.", "The crystal comes out as a metal with its U, which suits insulators: a U favours moments, and an order of charges or orbitals that would open a gap can be missed."]}, "run_times": {"this_property": ["r²SCAN+U single point with band energies, 3 runs (37 atoms, 200 k-points, spin-polarised): from 3.6 min (bands at 91 k-points) to 16 min (bands at 320 k-points) on 16 vCPUs, summing to 30 min.", "BoltzTraP2, band interpolation and Boltzmann transport, 2 runs (37 atoms, 4 bands): 2 s (91 irreducible k-points) and 2 s (220 irreducible k-points) on 4 vCPUs (AMD EPYC).", "Together these used 7.9 vCPU-hours."]}}